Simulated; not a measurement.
{"conductor": "Ta2N (anti-CdI2 type)", "space_group": "P-3m1 (164)", "shape": "a free-standing wire along [2-1-10]", "atoms_in_the_bare_cut's_repeat": "Ta14N7", "nominal_diameter_nm_at_r²SCAN's_lattice": 1.08, "series": ["The wires of Ta2N (anti-CdI2 type) along [2-1-10]", "Conductors' bare wires of about 1.25 nm in diameter"], "about": "The ballistic conductance counts the channels that are open along the current, with the atoms at rest. It's the most that this perfect periodic structure could pass, with ideal contacts, and isn't a resistivity: a real line conducts far less once it's longer than a mean free path, and roughness can scatter its surface's states most.", "method": "Plane-wave PAW DFT in VASP, in r²SCAN, PBEsol and RPBE, at 450 eV, with the datasets N and Ta_pv, about 11 Å of vacuum and no dipole correction. The structure is r²SCAN's, and in PBEsol and RPBE it's scaled evenly to that method's own bulk volume, without being relaxed again. The self-consistent run, which gives the work function, has a Gaussian smearing of 0.06 eV, and k-points that span 60 Å or more. In its fixed potential we took the bands and their slopes at 63 k-points in r²SCAN, on a mesh that is 3 times as fine near the Fermi level. Our own script then continued each level linearly across its cell of that mesh, found the chemical potential at 300 K, and averaged the number of open channels over the electrons' energies. The bulk's values are calculated likewise, along the same direction. The nominal diameter and cross-section are those of a cylinder that holds the conductor's atoms at the bulk's mean volume for an atom. The excess energy is at 0 K, over as much of the bulk crystal as its atoms make. 1 fΩ m² is 10⁻¹⁵ Ω m², and one quantum is 77.5 µS.", "structure_found_by": "Of the round cuts of about this diameter through the crystal, we took the one that breaks the fewest bonds for its girth and keeps near the formula, by a count of bonds and not by DFT. It keeps r²SCAN's bulk lattice along its axis, in the shortest repeat. PBEsol relaxed all its atoms, both as cut and from a shaken start with no symmetry. The shaken one ended no lower, to within 7 meV, so r²SCAN then relaxed the other. Longer repeats and other packings weren't searched, so it needn't be the lowest form, and a real wire might reconstruct or break up. r²SCAN's relaxation has 0.1 eV of smearing, and k-points that span 80 Å or more. With those it also tried a start with parallel moments and one with mixed signs. The cell is 0.140 eV lower with moments, so it was relaxed again with them, and the other methods start from those. Each method's final run also started from larger moments, whose state is taken, with no further relaxation, if it's over 3 meV lower. r²SCAN was also searched again with its final run's settings, from parallel and mixed moments, and the lowest settled state is taken if it's over 3 meV lower, in that method alone and with no further relaxation. Another magnetic order may be lower still.", "tests": "Our sums gave free electrons' exact conductance within 1% in one, two and three dimensions, but they can miscount at a node or a small gap, usually upwards, unless the mesh there is very fine. Several metals' bulk conductances are within about 1% of those that a second code, our DFT code, gave by another method, and CoSi's and CuAl2's within 3%. A finer mesh moved most tested bulks' by at most about 1%. In six wires, of Cu, Ru, Mo, NiAl, CoSi and NbAs, a cutoff of 600 eV, 5 Å more vacuum or denser k-points in the self-consistent run moved r²SCAN's conductance by at most 1.3%, its excess energy by 0.2% and its work function by 0.09 eV (2%). Two other settings matter more. ", "lab_check": "The conductance hasn't been checked against measurements. The work functions missed our check, on 24 clean faces of ten elements, in films of 1.5 nm or more, against Derry, Kern and Worth's recommended values (as arXiv:1902.07811 quotes them). On average r²SCAN's were 0.28 eV (5.9%) off, PBEsol's 0.20 eV (4.2%) and RPBE's 0.41 eV (8.7%), mostly too low, where our mark was 5%. Their changes between faces were 38 to 43% off, against a mark of 35%, though about 89% had the right sign.", "doubts": ["Some of these results are doubtful; see the notes after them."], "results": {"r²SCAN": {"ballistic_conductance_along": {"[2-1-10]": {"in_quanta_of_2e2_over_h": 3.89, "per_area_of_the_cross_section_per_fOhm_m2": 0.33, "the_bulk's_per_fOhm_m2": 0.703, "over_the_bulk's": 0.469, "quanta_with_the_chemical_potential_shifted_by_eV": {"-0.2": 5.1, "-0.1": 4.41, "+0.1": 4.38, "+0.2": 4.26}, "percent_in_the_up_spin": 43, "conductivity_over_the_bulk's_if_all_states_had_one_lifetime": 0.284}}, "density_of_states_at_the_chemical_potential_per_eV_and_atom_of_the_conductor": 0.315, "the_bulk's_density_of_states": 0.38, "work_function_eV": 4.21, "excess_energy_eV_per_atom": 0.912, "excess_energy_per_nominal_surface_J_m2": 2.95, "moments_in_the_atoms'_spheres_muB": {"least": -0.32, "most": 0.48, "sum": 0.6}}, "PBEsol": {"lengths_scaled_by": 0.9957, "ballistic_conductance_along": {"[2-1-10]": {"in_quanta_of_2e2_over_h": 5.32, "per_area_of_the_cross_section_per_fOhm_m2": 0.456, "the_bulk's_per_fOhm_m2": 0.692, "over_the_bulk's": 0.659, "quanta_with_the_chemical_potential_shifted_by_eV": {"-0.2": 5.98, "-0.1": 5.14, "+0.1": 5.39, "+0.2": 5.01}, "percent_in_the_up_spin": 51, "conductivity_over_the_bulk's_if_all_states_had_one_lifetime": 0.274}}, "density_of_states_at_the_chemical_potential_per_eV_and_atom_of_the_conductor": 0.536, "the_bulk's_density_of_states": 0.377, "work_function_eV": 4.25, "excess_energy_eV_per_atom": 0.951, "excess_energy_per_nominal_surface_J_m2": 3.1, "moments_in_the_atoms'_spheres_muB": {"least": -0.19, "most": 0.3, "sum": 0.28}}, "RPBE": {"lengths_scaled_by": 1.009, "ballistic_conductance_along": {"[2-1-10]": {"in_quanta_of_2e2_over_h": 4.4, "per_area_of_the_cross_section_per_fOhm_m2": 0.367, "the_bulk's_per_fOhm_m2": 0.679, "over_the_bulk's": 0.54, "quanta_with_the_chemical_potential_shifted_by_eV": {"-0.2": 5.96, "-0.1": 4.76, "+0.1": 4.62, "+0.2": 4.45}, "percent_in_the_up_spin": 48, "conductivity_over_the_bulk's_if_all_states_had_one_lifetime": 0.244}}, "density_of_states_at_the_chemical_potential_per_eV_and_atom_of_the_conductor": 0.493, "the_bulk's_density_of_states": 0.4, "work_function_eV": 4.07, "excess_energy_eV_per_atom": 0.81, "excess_energy_per_nominal_surface_J_m2": 2.57, "moments_in_the_atoms'_spheres_muB": {"least": -0.26, "most": 0.41, "sum": 0.47}}, "PBEsol+SOC": {"no_result": "It's magnetic in PBEsol, and we added spin–orbit coupling only where there are no moments."}}, "agreement_on_the_conductance_per_area": {"[2-1-10]": {"range_across_methods_as_percent_of_their_mean": 33, "it_is": "below the bulk's in every method"}}, "inside_the_wire": {"about": "In r²SCAN. The shares of the conductance along [2-1-10] weigh each state by its projections on the atoms' spheres, which favour d orbitals.", "a_bond_joins_atoms_of_the_ideal_cut_within_A": 2.61, "percent_of_the_bulk's_bonds_lost": 12, "mean_change_in_a_bond's_length_percent": -1.6, "widest_distance_across_between_nuclei_A": 10.5, "percent_of_atoms_that_lost_a_bond": 33, "percent_of_the_conductance_on_those": 32}, "structure_in_r²SCAN": {"repeat_A": [[3.0754, 0.0, 0.0]], "currents'_directions": {"[2-1-10]": [1.0, 0.0, 0.0]}, "atoms_A": [["Ta", 1.538, 4.464, 8.515], ["Ta", 1.538, 6.112, 10.906], ["Ta", 0.0, 7.114, 8.585], ["N", 0.0, 5.407, 7.341], ["Ta", 0.0, 3.454, 10.893], ["N", 0.0, 5.198, 12.111], ["N", 1.538, 7.987, 7.319], ["Ta", 1.538, 6.188, 6.087], ["N", 1.538, 2.422, 7.243], ["Ta", 0.0, 8.728, 10.868], ["N", 1.538, 8.155, 12.209], ["Ta", 0.0, 1.858, 8.594], ["Ta", 0.0, 3.589, 6.278], ["N", 1.538, 2.649, 12.154], ["Ta", 1.538, 4.446, 13.422], ["Ta", 1.537, 9.75, 8.44], ["Ta", 0.0, 7.007, 13.167], ["Ta", 0.0, 8.851, 6.118], ["Ta", 1.538, 0.89, 10.928], ["N", -0.001, 10.462, 7.396], ["Ta", 0.0, 1.82, 13.298]], "their_moments_muB": [-0.01, 0.0, 0.01, 0.0, 0.01, 0.0, 0.0, 0.01, 0.0, 0.0, 0.0, 0.01, 0.05, -0.01, 0.0, -0.03, 0.01, -0.32, 0.47, 0.0, 0.34]}, "notes_on_the_results": {"doubts": ["It has moments in r²SCAN, unlike the bulk in these runs. r²SCAN tends to overestimate a metal's moments, so they may be too large or spurious."]}, "run_times": ["r²SCAN relaxation of a bulk crystal, in VASP, 2 runs (3 atoms): 51 to 266 s each on 16 vCPUs (AMD EPYC).", "r²SCAN bands of a bulk crystal, in VASP (3 atoms): 279 s on 32 vCPUs (Intel Xeon).", "PBEsol relaxation of a bulk crystal, in VASP, 2 runs (3 atoms): 14 to 103 s each on 16 vCPUs (AMD EPYC).", "PBEsol bands of a bulk crystal, in VASP (3 atoms): 78 s on 32 vCPUs (AMD EPYC).", "RPBE relaxation of a bulk crystal, in VASP, 2 runs (3 atoms): 65 to 81 s each on 16 vCPUs (AMD EPYC).", "RPBE bands of a bulk crystal, in VASP (3 atoms): 139 s on 32 vCPUs (AMD EPYC).", "PBEsol bands with spin–orbit coupling of a bulk crystal, in VASP (3 atoms): 361 s on 32 vCPUs (Intel Xeon).", "PBEsol relaxation of a wire, in VASP, 2 runs (21 atoms): 481 to 554 s each on 32 vCPUs (AMD EPYC, Intel Xeon).", "r²SCAN relaxation of a wire, in VASP, 2 runs (21 atoms): 1,161 to 1,481 s each on 32 vCPUs (AMD EPYC).", "r²SCAN single point of a wire, in VASP, 5 runs (21 atoms): 567 to 2,025 s each on 32 vCPUs (AMD EPYC, Intel Xeon).", "r²SCAN relaxation of a wire, in VASP, which ended unfinished (21 atoms): 2,239 s on 32 vCPUs (AMD EPYC).", "r²SCAN bands of a wire, in VASP (21 atoms): 2,999 s on 32 vCPUs (Intel Xeon).", "r²SCAN single point of a bulk crystal, in VASP (3 atoms): 217 s on 16 vCPUs (AMD EPYC).", "PBEsol bands of a wire, in VASP (21 atoms): 1,644 s on 32 vCPUs (AMD EPYC).", "PBEsol single point of a wire, in VASP (21 atoms): 208 s on 32 vCPUs (Intel Xeon).", "PBEsol single point of a bulk crystal, in VASP (3 atoms): 161 s on 16 vCPUs (AMD EPYC).", "RPBE bands of a wire, in VASP (21 atoms): 1,512 s on 32 vCPUs (AMD EPYC).", "RPBE single point of a wire, in VASP (21 atoms): 231 s on 32 vCPUs (AMD EPYC).", "RPBE single point of a bulk crystal, in VASP (3 atoms): 141 s on 16 vCPUs (AMD EPYC)."]}